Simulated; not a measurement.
{"capacitor": "A film of tetragonal (P4mm) BaTiO₃ (001), 11 cation planes thick, ending in TiO₂, at the polar bulk's lattice, between O-ended RuO₂(110) electrodes", "model": "It's a periodic stack at 0 K, which starts as one domain with abrupt, coherent interfaces, though the search may move their outermost anions. One slab of the electrode joins the film's top to the next image's bottom, which shorts the capacitor. The cell's area is 78.6 Å², each plane has 5 of the film's cations, and the electrodes are strained onto it. All but three planes at each face of the film move sideways as one, so in its middle the octahedra can't tilt, nor the film polarise in its plane.", "method": "Plane-wave PAW DFT in VASP 6.6.1 at 520 eV, with 2 irreducible k-points, Gaussian smearing of 0.15 eV and no spin. For each face the learned potential PET-MAD proposed structures, from a basin-hopping search of the registry and the outermost atoms' places, at one orientation of the electrode. Where it found several low ones, they were ranked by three DFT steps each, in a film of 9 cation planes whose middle was held as in the bulk. The whole stack's atoms and its third cell vector were then relaxed in r²SCAN+rVV10, with PET-MAD proposing the steps. Every other method is a single point on that structure. A barrier is the distance from the Fermi level to the film's band edge, extrapolated to its outermost cations along the straight line of the electrostatic potential at its middle's atoms, whose slope is the field. In a polar (001) fluorite that line is fitted with a tail from each face, which falls to 31% a plane, so its field is the one that the middle would have without the faces' distortions. r²SCAN+rVV10's edges are those of a crystal that repeats the film's middle, on a Γ-centred mesh and without spin–orbit coupling. Each other method's edges are those, moved by its difference from r²SCAN+rVV10 in the bulk. r²SCAN+rVV10, PBEsol, LDA and RPBE, whose gaps are too small, are each self-consistent in the whole stack. The values with HSE06's edges keep r²SCAN+rVV10's potential and Fermi level in the stack. The polarisation is the Berry phase of the crystal that repeats the middle, and the displacement field adds the electrons' response to the film's field, by PBEsol's optical permittivity. A layer's offset is null where it lacks a fifth or more of the bulk's anions. A contact is a pair within 1.2 times the sum of its covalent radii, and isn't a bond where anions lie between two metals.", "known_errors": "These ideal interfaces miss our marks against measured ones, which are rough, oxidised and full of defects. Our 52 barriers with HSE06's edges are a mean of 0.6 eV (28%) off, counting three that we couldn't calculate as wholly wrong, and their changes between electrodes 0.47 eV (94%), with 71% of signs right. In GaN the Fermi level always came out too near the valence band, by up to 1.2 eV. In our own tests, HSE06 in the whole stack differed from its edges alone by a mean of 0.15 eV, and by up to 0.7 (25%). An electrode twice as thick moved two stacks' barriers by up to 0.07 eV (3%), and Quantum ESPRESSO matched VASP's PBEsol barriers to a mean of 0.01 eV (under 1%). The barriers' changes on switching also miss our mark. Eight are a mean of 0.7 eV (130%) from measured ones, which is worse than guessing no change. SrRuO₃'s screening length on BaTiO₃ is 2.1 and 3.4 times two measured ones. An electrode twice as thick moved two stacks' changes by 0.05 eV (14 and 10%). Faces of nearly the same energy can have very different barriers, and the search can miss a lower one. Between HfO₂, Hf₀.₅Zr₀.₅O₂ and ZrO₂ on one electrode, beyond the usual shift between those films, 30% of the barriers differed by over 0.25 eV (14% of their mean), and the worst by 2.5 eV, which can reverse the change on switching. So such a difference may come from the face that was found, and not from the film or electrode.", "doubts": ["Some of these results are doubtful; see the notes after them."], "the_film's_bulk": {"lattice": "stress-free", "atoms_in_its_cell": 5, "that_cell's_r²SCAN+rVV10_edges_A": [3.965, 3.965, 4.061], "angles_deg": [90.0, 90.0, 90.0], "gaps_eV": {"r²SCAN+rVV10": 2.23, "PBEsol": 1.83, "LDA": 1.78, "RPBE": 1.91, "TASK": 2.62, "HSE06": 3.33}, "the_polar_phase's_r²SCAN+rVV10_polarisation_across_the_film_uC_per_cm2": 34.4, "its_PBEsol_optical_permittivity": 5.65}, "the_electrodes": {"crystal": "rutile RuO₂", "face": "O-ended RuO₂(110)", "r²SCAN+rVV10_bulk_a_b_c_A": [4.474, 4.474, 3.113], "principal_strains_to_fit_the_film_percent": [0.7, -0.9], "atomic_planes": 9, "atoms_in_its_first_plane": {"O": 4}}, "polarised_upwards": {"outcome": "Its middle is no longer one crystal: its layers differ, or its cells side by side do, as in domains. So no barrier or polarisation is given.", "between_the_outermost_cation_planes_A": 20.61, "r²SCAN+rVV10_cation_planes_from_the_bottom": {"height_A": [0.0, 2.14, 4.18, 6.17, 8.23, 10.21, 12.27, 14.25, 16.33, 18.28, 20.61], "cations'_offset_above_their_layer's_anions_A": [0.22, 0.2, 0.08, 0.07, 0.08, 0.07, 0.08, 0.06, 0.08, 0.05, 0.02], "that_offset_in_the_bulk_A": [0.14, 0.13, 0.14, 0.13, 0.14, 0.13, 0.14, 0.13, 0.14, 0.13, 0.14], "states_at_the_Fermi_level_per_eV_and_cation": [0.077, 0.0016, 0.0016, 3.6e-05, 0.00011, 1.6e-06, 7.7e-05, 1.8e-05, 0.0011, 0.00098, 0.066], "cations'_mean_Bader_charge_e": [2.24, 1.56, 2.27, 1.56, 2.28, 1.56, 2.28, 1.56, 2.28, 1.57, 2.22]}, "r²SCAN+rVV10_interfaces": {"bottom": {"outermost_cations_to_the_electrode's_first_plane_A": 1.77, "that_plane's_buckling_A": 0.05, "outermost_non-metals'_heights_beyond_those_cations_A": {"O": [-0.36, -0.33, -0.33, -0.24, -0.23, -0.18, 0.95, 0.95, 1.0, 1.0]}, "contacts_from_the_film_to_the_electrode": [{"pair": "Ti–O", "per_nm2": 5.1, "shortest_and_mean_A": [1.86, 2.05]}, {"pair": "O–Ru", "per_nm2": 5.1, "shortest_and_mean_A": [1.94, 1.97]}, {"pair": "Ti–Ru", "per_nm2": 12.7, "shortest_and_mean_A": [3.28, 3.39]}], "Bader_charge_of_the_electrode's_nearer_half_e_per_nm2": -0.13, "outermost_non-metals'_mean_Bader_charges_e": {"O": -1.12}, "search": "PET-MAD relaxed 192 structures, and DFT tried 4. In J/m² over the chosen one they had 0.00, 0.00, 0.00, 0.00 in r²SCAN+rVV10, roughly, and -0.00, -0.00, -0.00, 0.00 on PET-MAD."}, "top": {"outermost_cations_to_the_electrode's_first_plane_A": 1.63, "that_plane's_buckling_A": 0.06, "outermost_non-metals'_heights_beyond_those_cations_A": {"O": [-0.56, -0.52, -0.52, -0.47, -0.46, -0.44, 0.67, 0.68, 0.73, 0.73]}, "contacts_from_the_film_to_the_electrode": [{"pair": "Ti–O", "per_nm2": 5.1, "shortest_and_mean_A": [1.85, 1.85]}, {"pair": "O–Ru", "per_nm2": 5.1, "shortest_and_mean_A": [2.0, 2.02]}, {"pair": "Ti–Ru", "per_nm2": 15.3, "shortest_and_mean_A": [2.99, 3.31]}], "Bader_charge_of_the_electrode's_nearer_half_e_per_nm2": -1.01, "outermost_non-metals'_mean_Bader_charges_e": {"O": -1.13}, "search": "PET-MAD relaxed 192 structures, and DFT tried 4. In J/m² over the chosen one they had 0.00, 0.01, 0.09, 0.13 in r²SCAN+rVV10, roughly, and 0.00, 0.01, 0.01, 0.07 on PET-MAD."}}, "r²SCAN+rVV10_structure": {"formula": "Ti30O133Ba25Ru24", "cell_A": [[3.965, 7.93, 0.0], [-7.93, 3.965, 0.0], [2.964, -2.965, 32.654]], "only_these_atoms_are_printed": "those from 0.7 Å inside the outermost cations' planes to 3.7 Å outside", "atoms_x_y_z_A": "O -2.63 1.82 -2.99; O 2.60 6.13 -2.99; Ru 1.97 7.94 -2.97; O -4.54 7.79 -2.97; O -3.42 4.13 -2.96; Ru -3.98 5.96 -2.96; Ru -6.99 4.99 -2.95; Ru -0.96 6.94 -2.95; O -6.33 3.16 -2.94; O -1.63 8.75 -2.94; Ru -3.48 9.45 -2.94; Ru -1.52 3.49 -2.93; Ru -4.48 2.47 -2.93; Ru 1.50 4.47 -2.93; O -0.38 5.09 -2.92; O 0.35 2.86 -2.92; O -0.60 0.69 -1.80; O 0.59 7.26 -1.79; O -2.45 6.36 -1.76; O -5.51 5.57 -1.75; O -1.75 3.42 -1.00; O 1.74 4.53 -1.00; O -0.47 10.11 -0.95; O -3.51 9.72 -0.95; Ti -1.49 1.82 -0.10; Ti 1.48 6.12 -0.10; Ti -1.99 9.90 0.00; Ti -2.11 6.25 0.07; Ti -5.83 5.63 0.13; O 1.98 7.93 0.18; O 0.28 2.11 0.23; O -0.30 5.81 0.24; O -6.02 3.90 0.33; O -1.94 7.98 0.33; O -3.95 5.92 0.36; O -0.01 9.90 20.06; O -1.99 4.00 20.09; O -2.01 7.89 20.09; O 1.97 3.95 20.14; O -3.72 9.93 20.15; O -0.26 1.96 20.17; Ti -1.84 9.59 20.39; Ti -2.15 2.29 20.40; Ti -1.99 5.94 20.40; Ti 2.63 5.59 20.92; Ti -6.62 6.31 20.96; O 2.19 7.33 21.28; O -6.19 4.56 21.29; O -3.52 5.78 21.34; O -0.48 6.11 21.34; O -1.55 9.53 22.21; O -2.44 2.39 22.22; O -4.52 8.56 22.27; O 0.51 3.37 22.28; Ru -6.44 4.46 23.30; Ru 2.43 7.45 23.30; Ru -3.48 5.49 23.31; Ru -0.53 6.43 23.31; O -3.61 10.79 23.33; O -0.40 1.13 23.33; O 0.54 8.09 23.34; O -4.55 3.83 23.35; O -5.34 6.14 23.37; O -2.37 7.14 23.37; O -1.64 4.78 23.39; O 1.34 5.79 23.40; Ru -3.98 2.00 23.46; Ru -3.00 8.96 23.48; Ru -1.01 2.96 23.50; Ru 1.96 3.98 23.52"}}, "notes_on_the_results": {"doubts": ["In this stack, the film didn't keep its starting state throughout. Its middle is no longer one crystal: its layers differ, or its cells side by side do, as in domains. So no barrier or polarisation is given."]}, "run_times": ["r²SCAN+rVV10 relaxation of the film's bulk crystal in VASP (5 atoms): 494 s on 32 vCPUs (AMD EPYC).", "r²SCAN+rVV10, PBEsol, LDA, RPBE, TASK band edges of the film's bulk crystal in VASP (5 atoms): 51 s on 32 vCPUs (AMD EPYC).", "HSE06 band edges of the film's bulk crystal in VASP (5 atoms): 881 s on 32 vCPUs (AMD EPYC).", "r²SCAN+rVV10 Berry phases and PBEsol optical permittivity of the film's bulk crystal in VASP (5 atoms): 1,003 s on 32 vCPUs (AMD EPYC).", "r²SCAN+rVV10 relaxation of an electrode's bulk crystal in VASP (6 atoms): 665 s on 16 vCPUs (AMD EPYC).", "search for an interface's structure with the learned potential PET-MAD, 2 runs (162 atoms): 1,168 to 1,455 s each on 32 vCPUs (AMD EPYC).", "first relaxation of a capacitor with the learned potential PET-MAD, 8 runs (187 to 212 atoms): 25 to 66 s each on 8 vCPUs (AMD EPYC).", "r²SCAN+rVV10 relaxation of a capacitor in VASP, with steps from PET-MAD, 9 runs (187 to 212 atoms): 3,192 to 8,170 s each on 32 vCPUs (AMD EPYC).", "r²SCAN+rVV10 single point of a capacitor in VASP, with Bader charges by critic2 (212 atoms): 2,828 s on 32 vCPUs (AMD EPYC).", "PBEsol, LDA, RPBE single points of a capacitor in VASP (212 atoms): 2,654 s on 32 vCPUs (AMD EPYC).", "PBEsol single point of a capacitor in VASP (212 atoms): 2,271 s on 32 vCPUs (AMD EPYC).", "r²SCAN+rVV10 single point of a capacitor with spin in VASP (212 atoms): 9,302 s on 32 vCPUs (Intel Xeon).", "r²SCAN+rVV10 single point of a capacitor with spin in VASP, with no result: 27,379 s on 32 vCPUs (Intel Xeon).", "TASK single point of a capacitor in VASP (212 atoms): 1,776 s on 32 vCPUs (AMD EPYC).", "r²SCAN+rVV10 band edges and Berry phase of a crystal that repeats the film's middle in VASP (5 atoms): 100 s on 32 vCPUs (AMD EPYC)."]}